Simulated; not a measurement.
{"formula": "ZnGeP2", "space_group": "I-42d", "property": "point defect", "of": {"defect": "Li on Zn's site"}, "method": {"name": "r²SCAN supercell at one k-point, searched from several starting structures in PBEsol, corrected for its size, and set against HSE06's band edges", "program": "VASP 6.6.1, with our DFT code for the band edges and the permittivity, and pydefect 0.10.1 for the correction", "known_error": "Twenty-four acceptors' levels were 0.26 eV from measured ones on average, and mostly too deep; formation energies were 0.5 eV off for Schottky and Frenkel pairs, nearly all in halides, and a like calculation of neutral oxygen vacancies was 0.8 eV off."}, "notes": ["Charges from +1 to −1 were calculated, in a supercell of 48 atoms whose images lie 10.1 Å apart. There, at one mean-value k-point, away from Γ, VASP relaxed six defect structures with PBEsol, and then, with r²SCAN, the best at each charge that the defect held. A relaxation stops, often at its first step in the second functional, once it is predicted to gain under 4 meV more in the first or 8 meV in the second, and that gain is counted. One that runs out of steps may have up to 50 meV left. The size correction (after Kumagai and Oba) uses a static permittivity of 12.1 to 12.4 by axis.", "Only the nearest neighbours are listed, so longer bonds may be left out.", "The remaining notes are on the crystal's structure and ground state.", "The gap in r²SCAN is typically 20 to 30% too narrow, by our tests."], "caution": "The crystal's structure or ground state is in some doubt; see the notes after the results.", "structure": {"cell": {"a": 5.447, "c": 10.73}, "sites": [["Zn", "4a", 0, 0, 0], ["Ge", "4b", 0, 0, 0.5], ["P", "8d", 0.2542, 0.25, 0.125]], "relaxed_in": "r²SCAN", "starting_structure": "a measured one from the Crystallography Open Database"}, "values": {"host_band_gap_eV": 1.89, "stable_charges": [0, -1], "transition_levels": [{"charges": "0/-1", "above_valence_band_eV": 0.03, "below_conduction_band_eV": 1.86, "kind": "shallow acceptor"}], "formation_energy_with_fermi_level_at_valence_band_top_eV": {"0": 1.23, "-1": 1.26}, "formation_energy_with_fermi_level_in_mid_gap_eV": 0.32, "growth_for_these_energies": {"favours_the_defect": "most", "chemical_potentials_from_elements_at_0_K_eV": {"Li": -1.1, "Zn": -0.84}, "in_equilibrium_with": ["elemental Ge", "solid LiP₂ (structure by analogy)"]}}, "ground_state": {"method": "r²SCAN", "program": "our DFT code", "energy_above_hull_meV_per_atom": 0, "magnetic_order": "none"}, "notes_on_the_results": {"notes": ["Aligned by the mean electrostatic potential, HSE06's valence-band top lies 0.29 eV below r²SCAN's, and its conduction-band bottom 0.16 eV above r²SCAN's, whose gap is 1.45 eV with the supercell's settings. Unless it is said below, a deep level stays put while those edges move, so its depth changes by that edge's shift.", "The level (0/−1) is shallow: no deeper state of its hole was found by a search that began in PBEsol, and a hydrogen-like model with a calculated band mass of 0.31 free-electron masses binds it by roughly 0.029 eV.", "At a charge of −1, it has 4 P at 2.36 Å, where Zn had 4 P at 2.36 Å.", "With the Fermi level less than 0.63 eV below the conduction-band bottom its energy is below zero, so it would form until it had pushed the Fermi level back.", "The remaining notes are on the crystal's structure and ground state.", "Learned potentials relaxed some other structures of this formula and put them higher, and DFT didn't calculate them, so one may still be lower."]}, "run_times": {"this_property": ["Our DFT code, r²SCAN single point (8 atoms, 75 k-points): 3 s on 4 vCPUs (AMD EPYC).", "Our DFT code, HSE06 single point with band energies (8 atoms, 5×5×5 k-mesh, bands at 3 k-points): 34 s on 16 vCPUs (AMD EPYC).", "Our DFT code, r²SCAN single point with band energies (8 atoms, 147 k-points, bands at 4 k-points): 4 s on 4 vCPUs (AMD EPYC).", "Our DFT code, r²SCAN DFPT Γ-point phonons, permittivity and Born charges with their ground state (8 atoms, 5×5×5 k-mesh, 6×6×6 k-mesh for the field's response in a reduced basis): 2.2 min on 16 vCPUs (Intel Xeon).", "pydefect, finite-size charge corrections, 5 runs: 2 to 3 s each on 4 vCPUs (Intel Xeon), summing to 11 s.", "Its runs, timed or not, include those on the perfect crystal, and any on an element, but not those behind its hull of competing phases."]}}